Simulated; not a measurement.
{"formula": "C20H12N6O2", "space_group": "P2_1/c", "property": "band gap", "method": {"name": "HSE06, without phonons or spin–orbit coupling, but for the values that name the coupling", "program": "dft", "known_error": ""}, "notes": ["Coordinates of k are in the reciprocal axes of the conventional cell."], "values": {"band_gap_eV": 3.12, "gap_type": "indirect, but nearly direct", "valence_top_at": "zone-boundary point k = (0.5, 0.5, −0.5)", "conduction_bottom_at": "Γ", "least_direct_gap_eV": 3.13, "least_direct_gap_at": "Γ", "band_gap_with_spin_orbit_eV": 3.12}, "structure": {"cell": {"a": 6.292, "b": 7.269, "c": 17.913, "beta": 103.2}, "sites": [["C", "4e", 0.0207, 0.0348, 0.1783], ["C", "4e", 0.0332, 0.0338, 0.4265], ["C", "4e", 0.1133, 0.5143, 0.6181], ["C", "4e", 0.1464, 0.0657, 0.5648], ["C", "4e", 0.1809, 0.1001, 0.4916], ["C", "4e", 0.3017, 0.5928, 0.7668], ["C", "4e", 0.3117, 0.6084, 0.6344], ["C", "4e", 0.372, 0.2007, 0.4839], ["C", "4e", 0.4096, 0.6473, 0.7109], ["C", "4e", 0.4048, 0.669, 0.5719], ["H", "4e", 0.0297, 0.0201, 0.0602], ["H", "4e", 0.059, 0.0579, 0.3694], ["H", "4e", 0.1339, 0.608, 0.3334], ["H", "4e", 0.2607, 0.1187, 0.6148], ["H", "4e", 0.3704, 0.6239, 0.8269], ["H", "4e", 0.4357, 0.2192, 0.7737], ["O", "4e", 0.4024, 0.2395, 0.4129], ["N", "4e", 0.1108, 0.5036, 0.7517], ["N", "4e", 0.3235, 0.653, 0.4986], ["N", "4e", 0.4674, 0.7379, 0.4623]], "relaxed_in": "r²SCAN+rVV10", "starting_structure": "a measured one from the Crystallography Open Database"}, "ground_state": {"method": "r²SCAN+rVV10", "program": "dft", "energy_above_hull_meV_per_atom": 289, "band_gap_eV": 2.46, "magnetic_order": "none"}, "notes_on_the_results": {"notes": ["Spin–orbit coupling doesn't change the gap in r²SCAN on this structure, and so is taken not to change HSE06's.", "The remaining notes are on the crystal's structure and ground state.", "Its volume ends 6% smaller than in the measured structure from which it began. The calculation leaves out thermal and zero-point expansion."]}, "run_times": {"this_property": ["HSE06 single point with band energies (80 atoms, 12 k-points, bands at 6 k-points): 41 s on 32 vCPUs (Intel Xeon).", "r²SCAN single point, 2 runs (80 atoms): 11 s (60 k-points) and 12 s (12 k-points) on 16 vCPUs.", "r²SCAN single point with band energies, 3 runs (80 atoms, 12 k-points): from 12 s (bands at 35 k-points) to 38 s (bands at 57 k-points) on 16 vCPUs, summing to 62 s.", "r²SCAN+SOC single point with band energies (80 atoms, 12 k-points, with a search for the band edges over many further k-points): 60 s on 16 vCPUs (Intel Xeon).", "Together these used 61 vCPU-minutes.", "Of these, the runs added for a study of the band edges with spin–orbit coupling (methods run: r²SCAN, r²SCAN+SOC) used 39 vCPU-minutes.", "A calculation may also rest on runs that weren't added for it."]}}